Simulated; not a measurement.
{"formula": "C12H13NO3RuSi", "space_group": "P-1", "property": "Mössbauer parameters", "of": {"nucleus": "99Ru"}, "method": {"name": "r²SCAN+rVV10", "program": "dft", "known_error": "In our tests its isomer shifts missed 11 measured ones by 0.06 mm/s on average, of a range of 1.9."}, "notes": ["The parameters are for atoms at rest. Velocities are for the γ ray of 89.4 keV. The coupling is eQVzz, for the excited level's tabulated quadrupole moment Q of +231 mb (Stone, IAEA, INDC(NDS)-0833, 2021).", "The isomer shift is against Ru metal, from the density at the nucleus by a straight line that is fitted to the measured shifts of 11 sites. Four of those are complex ions, which we calculated in salts of our own choice. We haven't compared this nucleus's calculated couplings with measured ones.", "The remaining notes are on the crystal's structure and ground state.", "In a crystal of molecules, the gap in r²SCAN+rVV10 was typically 35 to 45% narrower than by G₀W₀ in our tests."], "values": {"sites": {"Ru": {"isomer_shift_mm_per_s": -0.11, "quadrupole_coupling_mm_per_s": 1.36, "Vzz_1e21_V_per_m2": 17.6, "asymmetry": 0.43, "Vzz_axis": "towards a neighbouring C"}}}, "structure": {"cell": {"a": 8.592, "b": 9.296, "c": 9.347, "alpha": 69.95, "beta": 81.54, "gamma": 72.56}, "sites": [["N", "2i", 0.2028, 0.1864, 0.058], ["H", "2i", 0.041, 0.2624, 0.4238], ["H", "2i", 0.1303, 0.4123, 0.4233], ["H", "2i", 0.1094, 0.1365, 0.8939], ["H", "2i", 0.0885, 0.4, 0.7016], ["H", "2i", 0.1782, 0.6033, 0.7659], ["H", "2i", 0.1957, 0.2171, 0.5498], ["H", "2i", 0.2818, 0.5294, 0.0228], ["H", "2i", 0.3954, 0.9401, 0.4597], ["H", "2i", 0.4372, 0.4608, 0.23], ["H", "2i", 0.4068, 0.7139, 0.7713], ["H", "2i", 0.4417, 0.1831, 0.7297], ["H", "2i", 0.4902, 0.6802, 0.5973], ["H", "2i", 0.4777, -0.0096, 0.878], ["Ru", "2i", 0.222, 0.9513, 0.2243], ["Si", "2i", 0.3222, 0.2293, 0.2965], ["C", "2i", 0.0047, 0.0336, 0.3009], ["C", "2i", 0.1337, 0.375, 0.8121], ["C", "2i", 0.1543, 0.2867, 0.4347], ["C", "2i", 0.1458, 0.2266, 0.9194], ["C", "2i", 0.1834, 0.4868, 0.8479], ["C", "2i", 0.2261, 0.8598, 0.0695], ["C", "2i", 0.2419, 0.445, 0.9913], ["C", "2i", 0.2473, 0.7529, 0.3724], ["C", "2i", 0.2494, 0.2951, 0.0966], ["C", "2i", 0.3902, 0.0118, 0.3401], ["C", "2i", 0.4812, 0.9378, 0.2315], ["C", "2i", 0.4808, 0.333, 0.2882], ["O", "2i", 0.1248, 0.9176, 0.6524], ["O", "2i", 0.2288, 0.7985, -0.0197], ["O", "2i", 0.2645, 0.6295, 0.4632]], "relaxed_in": "r²SCAN+rVV10", "starting_structure": "a measured one from the Crystallography Open Database"}, "ground_state": {"method": "r²SCAN+rVV10", "program": "dft", "energy_above_hull_meV_per_atom": 320, "magnetic_order": "none"}, "notes_on_the_results": {"notes": ["By Löwdin's projections, Ru's d orbitals hold 6.99 electrons, and dxy + dx²−y² − (dxz + dyz)/2 − dz² is +0.34, with z along the axis of Vzz. These counts move charge from anions to cations, so they compare only between sites with like neighbours, and to about 0.03 electron. A positive imbalance makes Vzz more positive, but uneven p orbitals, which aren't counted, often outweigh it.", "The remaining notes are on the crystal's structure and ground state.", "Its volume ends 10% smaller than in the measured structure from which it began. The calculation leaves out thermal and zero-point expansion."]}, "run_times": {"this_property": ["r²SCAN+rVV10 single point with electric field gradients (62 atoms, 64 k-points): 26 s on 16 vCPUs (AMD EPYC).", "r²SCAN+rVV10 single point (62 atoms, 64 k-points): 45 s on 16 vCPUs (AMD EPYC).", "Together these used 19 vCPU-minutes."]}}